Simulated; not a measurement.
{"formula": "CuGa2O(SeO3)3", "space_group": "Pmna", "property": "surface energy and band edges", "of": {"face": "(0 1 0)", "termination": "half a plane of O, with Se at 0.52 Å, Ga at 1.33 Å, 2 O at 1.62 Å, half a plane of O at 2.46 Å and O at 2.89 Å beneath it as cut"}, "method": {"name": "r²SCAN on a slab", "program": "dft", "known_error": "Magnets with a gap are untested, and on ten faces of other crystals ionisation energies were on average 0.8 eV too low in r²SCAN and 0.4 eV off in HSE06, and up to 1.7 and 1.1 too low."}, "notes": ["The slab was started in the crystal's magnetic order, and no other was tried at the face.", "The band edges are the crystal's own, and leave out the face's states in the gap.", "The moments are sizes, for each element's outermost atoms, however deep those lie. Each is within a sphere whose radius is about 0.4 of its atom's shortest bond, so a change in that bond at the face changes the value by that alone.", "The cut isn't flat, but goes round some atoms.", "The cut breaks 4.6 Ga–O (1.91 Å) bonds per nm², besides 9.2 Cu–O (2.62 Å) contacts, for the two new faces together.", "The slab's atoms weren't shaken in DFT, so any distortion that orders the orbitals at the face may have been missed. In our tests with a U on six faces whose ions have a choice of orbitals, shaking lowered two surface energies, by 12 and 23%.", "The slab is bare and stoichiometric. A learned potential (PET-OMat) chose its cut and starting positions, from which r²SCAN relaxed it, with its middle held. A reconstruction may have been missed.", "The remaining notes are on the crystal's structure and ground state.", "r²SCAN binds monovalent Cu in oxides too weakly against divalent Cu and the metal, by about 0.1 eV for each Cu atom in our test against measurement. So it makes Cu₂O unstable against CuO and Cu, though the real one is stable.", "r²SCAN can choose the wrong magnetic order, or give one to a crystal that really has none."], "caution": "Some of these results are doubtful; see the notes after them.", "values": {"surface_energy_J_per_m2": 0.5, "ionisation_energy_eV": 5.92, "electron_affinity_eV": 5.07, "gap_at_face_eV": 0.7, "filled_surface_states_above_valence_top_eV": 0.15, "tensile_surface_stress_averaged_over_directions_N_per_m": -0.6, "outer_atoms_move_out_from_slab_middle_A": {"O": -0.25}, "moment_within_spheres_of_topmost_atoms_μB": {"Cu": 0.65}, "their_moment_within_spheres_in_the_crystal_μB": {"Cu": 0.68}}, "structure": {"cell": {"a": 6.625, "b": 9.745, "c": 13.099}, "sites": [["Cu", "4g", 0.25, 0.1643, 0.25], ["Ga", "4g", 0.25, 0.7204, 0.25], ["Ga", "4h", 0, 0.492, 0.6236], ["Se", "4h", 0, 0.0517, 0.8798], ["Se", "4h", 0, 0.1952, 0.4682], ["Se", "4h", 0, 0.4254, 0.1337], ["O", "4h", 0, 0.0504, 0.2283], ["O", "4h", 0, 0.3716, 0.2597], ["O", "4h", 0, 0.3318, 0.7025], ["O", "4h", 0, 0.3758, 0.4841], ["O", "8i", 0.1976, 0.4618, 0.8676], ["O", "8i", 0.2009, 0.1551, 0.8583], ["O", "8i", 0.2068, 0.1769, 0.3935]], "relaxed_in": "r²SCAN", "starting_structure": "a measured one from the Crystallography Open Database", "slab": {"atoms": 192, "thickness_A": 29.2, "surface_cell": {"a": 6.63, "b": 13.1, "gamma": 90.0}}}, "ground_state": {"method": "r²SCAN", "program": "dft", "energy_above_hull_meV_per_atom": 11, "magnetic_order": "antiferromagnetic", "kind_of_order_is_decided_in_this_method": false}, "notes_on_the_results": {"notes": ["HSE06 wasn't run on this slab, and so gives no band edges, but it gives the crystal a gap of 3.42 eV.", "The surface stress isn't converged with thickness: a thinner slab gives -0.9 N/m.", "The remaining notes are on the crystal's structure and ground state.", "The crystal's relaxation moved far from the starting structure.", "The magnetic order is undecided, since the lowest states are too close to rank with confidence.", "Without a U, the gap in r²SCAN of a compound with moments on an open d shell can be several times too narrow."]}, "run_times": {"this_property": ["The learned potential PET-OMat, first guess at the structure, which DFT may not use (64 atoms): 24 s on 4 vCPUs (AMD EPYC).", "The learned potential PET-OMat, screening and relaxations of candidate slabs, 4 runs: from 8 s (at most 96 atoms) to 22 min (at most 200 atoms, 11 faces) on 16 vCPUs, summing to 28 min.", "r²SCAN relaxation in a fixed cell, 4 runs (spin-polarised, cell with vacuum): from 3.4 min (128 atoms, 8 k-points, 9 steps) to 7.3 min (192 atoms, 8 k-points, 8 steps) on 16 vCPUs, summing to 21 min.", "r²SCAN single point, 7 runs (spin-polarised): from 38 s (64 atoms, 6 k-points, cell with vacuum) to 8.0 min (192 atoms, 15 k-points, cell with vacuum) on 16 vCPUs, summing to 21 min.", "r²SCAN single point with band energies, 4 runs (spin-polarised): from 35 s (64 atoms, 18 k-points, bands at 1 k-point) to 9.7 min (192 atoms, 15 k-points, bands at 14 k-points, cell with vacuum) on 16 vCPUs (AMD EPYC), summing to 17 min.", "HSE06 single point with band energies (64 atoms, 4 k-points, bands at 1 k-point, spin-polarised): 69 s on 32 vCPUs (AMD EPYC).", "HSE06 single point (64 atoms, 6 k-points, spin-polarised, cell with vacuum): 5.0 min on 16 vCPUs (AMD EPYC).", "Together these used 25 vCPU-hours.", "These runs were for 2 cuts of its faces together."]}}